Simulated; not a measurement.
{"formula": "Fe4Co3", "space_group": "C2/m", "property": "magnetic moments under pressure", "method": {"name": "r²SCAN, from cells of slightly less and more volume with the shape and atoms relaxed, at 0 K", "program": "dft", "known_error": "In our tests of r²SCAN on three strongly magnetic metals, the net moment's fall with pressure was within 12% of the measured one in two of them, but three times too small in YFe₂, and in 29 crystals whose d ln m/d ln V was 1 or more, another meta-GGA found no magnetic order in half, and typically differed by a factor of two in the rest."}, "notes": ["The remaining notes are on the crystal's structure and ground state.", "r²SCAN puts the magnetic metals Cr, Fe and Co too low in energy beside many of their compounds, so one that has been made can seem unstable, most of all where that element is among its competing phases.", "r²SCAN can give a metal moments that are too large, or that the real one lacks, and can choose the wrong order."], "caution": "The crystal's structure or ground state is in some doubt; see the notes after the results.", "values": {"log_moment_slope_with_log_volume": 0.41, "hydrostatic_bulk_modulus_GPa": 196}, "structure": {"cell": {"a": 9.019, "b": 2.828, "c": 6.348, "beta": 98.36}, "sites": [["Fe", "4i", 0.2889, 0, 0.8557], ["Fe", "4i", 0.4309, 0, 0.2869], ["Co", "2a", 0, 0, 0], ["Co", "4i", 0.1431, 0, 0.4296]], "relaxed_in": "r²SCAN", "starting_structure": "a calculated one from the Alexandria database"}, "ground_state": {"method": "r²SCAN", "program": "dft", "energy_above_hull_meV_per_atom": 36, "magnetic_order": "ferromagnetic"}, "notes_on_the_results": {"notes": ["With 2% less and more volume (steps of 0.02 in ln V), and the shape and atoms relaxed, in the same magnetic order, the pressure changes by +4.08 and −3.76 GPa, which is a bulk modulus of 196 GPa. Each 1% of volume changes a by 0.35%, b by 0.33% and c by 0.33%, and the angles too.", "The integral of the spin density's size, which is 2.69 μB per atom, changes by −0.84% when squeezed and by +0.79% when stretched, so d ln m/d ln V is 0.41. The net moment changes by −0.108 and +0.093 μB per formula unit.", "The remaining notes are on the crystal's structure and ground state.", "Another structure of this formula, one from Alexandria in space group I4/mmm, lies 29 meV per atom below the crystal."]}, "run_times": {"this_property": ["r²SCAN relaxation in a fixed cell, 7 runs (7 atoms, 1,152 k-points, spin-polarised): from 17 s (1 step) to 59 s (4 steps) on 16 vCPUs, summing to 3.6 min."]}}